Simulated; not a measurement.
{"formula": "Cs3(B12H12)Br", "space_group": "R-3m", "property": "large polarons", "method": {"name": "r²SCAN, by Fröhlich's model and Feynman's solution of it, from the band masses, the Born charges and the vibrations at Γ", "program": "dft", "known_error": "In our tests on six simple semiconductors and halides, the electrons' coupling lay within 20% of the value that follows from measurements in five (listed by Devreese, arXiv:cond-mat/0004497) and was half of it in CuCl (whose measured phonon we took from memory), and holes, edges of d or f bands and compounds of Pb, Bi or Po weren't tested."}, "notes": ["Spin–orbit coupling is left out. Where an edge is made of the levels of Br, other than s levels, it can change that carrier's mass severalfold, and the other values change with the mass.", "Masses are in electron masses, at the polar phonons' energy from each band edge, and α is the Fröhlich coupling. The model leaves out short-range forces, which can trap a carrier whatever its α.", "Here k is in the reciprocal vectors of the cell that is given.", "The remaining notes are on the crystal's structure and ground state.", "The gap in r²SCAN is typically 20 to 30% too narrow, by our tests."], "caution": "Some of these results are doubtful; see the notes after them.", "structure": {"cell": {"a": 10.498, "c": 11.839}, "sites": [["Cs", "9d", 0.5, 0, 0.5], ["B", "18h", 0.0564, 0.9436, 0.3866], ["B", "18h", 0.0912, 0.9088, 0.5269], ["H", "18h", 0.0966, 0.9034, 0.3067], ["H", "18h", 0.1559, 0.8441, 0.5469], ["Br", "3a", 0, 0, 0]], "relaxed_in": "r²SCAN", "starting_structure": "a calculated one from the Materials Project"}, "values": {"electron_frohlich_coupling": 3.33, "electron_polaron_binding_meV": 52, "electron_polaron_mass_m_e": 0.85, "hole_frohlich_coupling": null, "hole_polaron_binding_meV": null, "hole_polaron_mass_m_e": null, "mean_longitudinal_polar_phonon_meV": 15}, "ground_state": {"method": "r²SCAN", "program": "dft", "energy_above_hull_meV_per_atom": 0, "magnetic_order": "none"}, "notes_on_the_results": {"notes": ["ε∞ is 2.86 and ε₀ is 5.40, and 1/ε∞ − 1/ε₀, as a mean over directions, is 0.164. The longitudinal polar modes that screen most lie at about 13 meV.", "Electrons, at Γ: the conductivity mass is 0.41, and α uses ⟨√m⟩² = 0.41. Summed over the polar modes, α is 3.33, and with a mean phonon of 15 meV the length √(ħ/2mω) is 24.9 Å. The polaron is bound by 51.8 meV, and its mass is 0.85.", "Holes, at the zone-boundary point k = (0.5, 0, 0.5): the conductivity mass is 1.7, and α uses ⟨√m⟩² = 2.9, over 2 bands. Summed over the polar modes, α is 8.81, and with a mean phonon of 15 meV the length √(ħ/2mω) is 9.5 Å. The polaron is bound by 165 meV, and its mass is 420. With the band's anisotropy, the coupling is taken to add to the polaron's mass as α = 11.69 would in a round band. The bands' mixing, which is left out, would make the polaron heavier. By direction and band, the masses run from about 0.85 to 38 or more, so one mass stands for them only roughly. The polaron's binding and mass are unsure, since so strongly coupled a carrier may well trap itself and hop, which a large polaron's model doesn't describe. None of these numbers for the holes counts as a value, since in r²SCAN another valley at Γ, or a flat stretch of the band, lies within 0.05 eV of their edge, and the model leaves that out."]}, "run_times": {"this_property": ["r²SCAN DFPT Γ-point phonons, permittivity and Born charges with their ground state (28 atoms, 32 k-points, further k-points of its own for the field's response): 45 s on 16 vCPUs (AMD EPYC).", "r²SCAN single point with band energies, 2 runs (28 atoms, 32 k-points): 11 s (bands at 98 k-points) and 13 s (bands at 56 k-points) on 16 vCPUs (AMD EPYC).", "r²SCAN single point with band energies, 2 runs (28 atoms, 32 k-points, bands at 3 k-points): 10 to 11 s each on 4 vCPUs (AMD EPYC).", "Together these used 20 vCPU-minutes."]}}